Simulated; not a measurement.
{"formula": "BaAgF6", "space_group": "R-3m", "property": "magnetic moments under pressure", "method": {"name": "r²SCAN, from cells of slightly less and more volume with the shape and atoms relaxed, at 0 K", "program": "dft", "known_error": "In our tests of r²SCAN on three strongly magnetic metals, the net moment's fall with pressure was within 12% of the measured one in two of them, but three times too small in YFe₂, and in 29 crystals whose d ln m/d ln V was 1 or more, another meta-GGA found no magnetic order in half, and typically differed by a factor of two in the rest."}, "notes": ["The remaining notes are on the crystal's structure and ground state.", "Without a U, r²SCAN can turn an insulating oxide or halide with moments into a metal.", "r²SCAN can give a metal moments that are too large, or that the real one lacks, and can choose the wrong order."], "caution": "Some of these results are doubtful; see the notes after them.", "structure": {"cell": {"a": 7.54, "c": 7.211}, "sites": [["Ag", "3a", 0, 0, 0], ["Ba", "3b", 0, 0, 0.5], ["F", "18h", 0.1179, 0.8821, 0.1726]], "relaxed_in": "r²SCAN", "starting_structure": "a calculated one, made by putting other elements into a structure from the Materials Project or the Crystallography Open Database and relaxing it with the learned potential PET-OMat"}, "values": {"log_moment_slope_with_log_volume": 0.03, "hydrostatic_bulk_modulus_GPa": 55.6}, "ground_state": {"method": "r²SCAN", "program": "dft", "energy_above_hull_meV_per_atom": 0, "magnetic_order": "ferromagnetic", "kind_of_order_is_decided_in_this_method": false}, "notes_on_the_results": {"notes": ["With 2% less and more volume (steps of 0.02 in ln V), and the shape and atoms relaxed, in the same magnetic order, the pressure changes by +1.18 and −1.04 GPa, which is a bulk modulus of 55.6 GPa. Each 1% of volume changes a by 0.39% and c by 0.23%.", "The integral of the spin density's size, which is 0.14 μB per atom, changes by −0.05% when squeezed and by +0.05% when stretched, so d ln m/d ln V is 0.03. The net moment doesn't change.", "Its elastic constants didn't settle whether the structure is mechanically stable, and these results are for it with its symmetry kept.", "The remaining notes are on the crystal's structure and ground state.", "The magnetic order is undecided, since the lowest states are too close to rank with confidence.", "The Ag ions lie on a symmetry axis and, by a rough count from the net moment, may have their d level partly filled. Uniform strains that split it led to no clearly lower state, but no run started from a Jahn–Teller distortion that alternates from ion to ion. So r²SCAN could have missed a gap that needs such a distortion, or an order of the orbitals or charges."]}, "run_times": {"this_property": ["r²SCAN relaxation in a fixed cell, 5 runs (8 atoms, 10×10×10 k-mesh, spin-polarised): from 19 s (1 step) to 79 s (3 steps) on 16 vCPUs, summing to 3.1 min."]}}